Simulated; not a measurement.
{"formula": "CsBiMgTe3", "space_group": "P2_1/m", "property": "relaxed structure and formation energy", "method": {"name": "r²SCAN+rVV10", "program": "dft"}, "notes": ["A learned potential took the relaxation's first steps, and DFT finished it. No distortion of lower symmetry was looked for, except any that an order of spins or orbitals brings, so the crystal may be unstable against one.", "The values with spin–orbit coupling rest on a further run, with no atom moved. All the others leave it out. In our tests on four compounds of Pb, formation energies lay 0.12 eV per atom below measured enthalpies on average without the coupling, and 0.03 below with it.", "The hull is built from a list of measured and predicted phases of these elements, in the same method. Most of those were relaxed by a learned potential and then loosely by DFT, which in a few left the potential's cell as it was.", "Without spin–orbit coupling, which lowers free atoms of Tl, Pb, Bi and Po, the cohesive energy is too high.", "A label such as Te1 counts that element's sites, in the structure's order.", "The formation energy is relative to bcc Cs, rhombohedral Bi, hcp Mg and trigonal Te.", "Our list of phases has no other structure of this formula, so none was compared.", "Without spin–orbit coupling, the gap in r²SCAN+rVV10 of a compound of Pb, Bi or Po can be far wider than the real one, as it is in PbTe and Bi₂Te₃.", "With spin–orbit coupling a gap in r²SCAN+rVV10 is usually too narrow, so it needn't be nearer the real one than the gap without."], "values": {"formation_energy_eV_per_atom": -0.848, "energy_above_hull_meV_per_atom": 13, "cohesive_energy_eV_per_atom": 2.96, "band_gap_eV": 1.72, "gap_is_direct": false, "least_direct_gap_eV": 1.95, "density_g_per_cm3": 5.2, "volume_Å3_per_atom": 39.88, "magnetic_order": "none", "formation_energy_with_spin_orbit_eV_per_atom": -0.804, "band_gap_with_spin_orbit_eV": 1.03, "least_direct_gap_with_spin_orbit_eV": 1.16, "dimensions_of_bonding": 3, "is_polar": false, "nearest_neighbours_Å": {"Mg–Te": 2.78, "Bi–Te": 2.96, "Cs–Te": 3.84}, "neighbours": {"Cs": "7 Te (3 at 3.84 and 4 at 3.93 Å)", "Bi": "6 Te at 2.96 to 3.46 Å [BiTe₆ octahedron, uneven bonds, angles 84 to 95°]", "Mg": "4 Te (1 at 2.78, 2 at 2.81 and 1 at 2.85 Å) [MgTe₄ tetrahedron]", "Te1": "1 Mg at 2.78 Å, 2 Bi at 3.15 Å and 3 Cs (1 at 3.84 and 2 at 3.93 Å)", "Te2": "3 Bi (1 at 2.96 and 2 at 3.18 Å) and 2 Cs at 3.84 Å", "Te3": "3 Mg (2 at 2.81 and 1 at 2.85 Å), 1 Bi at 3.46 Å and 2 Cs at 3.93 Å"}, "shortest_distances_of_other_pairs_Å": {"Mg–Mg": 3.39, "Bi–Mg": 3.85}, "lowest_mixture_of_other_formulas": [{"formula": "CsBi3Te5", "space_group": "Pnma", "share_of_atoms": 0.5, "formation_energy_eV_per_atom": -0.493, "structure_is_by_analogy": true}, {"formula": "Cs2Mg3Te4", "space_group": "Ibam", "share_of_atoms": 0.5, "formation_energy_eV_per_atom": -1.228, "structure_is_from": "OQMD"}], "energy_above_that_mixture_meV_per_atom": 13}, "structure": {"cell": {"a": 10.203, "b": 4.57, "c": 10.89, "beta": 109.55}, "sites": [["Cs", "2e", 0.214, 0.25, 0.2498], ["Bi", "2e", 0.6702, 0.25, 0.1234], ["Mg", "2e", 0.0856, 0.25, 0.6136], ["Te", "2e", 0.1171, 0.25, 0.877], ["Te", "2e", 0.5282, 0.25, 0.8373], ["Te", "2e", 0.7981, 0.25, 0.4602]], "relaxed_in": "r²SCAN+rVV10", "before_relaxation": {"source": "a calculated one from the Alexandria database", "space_group": "P2_1/m", "cell": {"a": 10.499, "b": 4.621, "c": 11.122, "beta": 110.14}, "sites": [["Cs", "2e", 0.2094, 0.25, 0.2435], ["Bi", "2e", 0.6671, 0.25, 0.1275], ["Mg", "2e", 0.0858, 0.25, 0.6106], ["Te", "2e", 0.1241, 0.25, 0.8721], ["Te", "2e", 0.5304, 0.25, 0.8422], ["Te", "2e", 0.8009, 0.25, 0.4624]]}}, "notes_on_the_results": {"notes": ["Through its 6 Te, Bi shares edges with 4 Bi and 2 Mg, and a corner with 1 Mg. Through its 4 Te, Mg shares edges with 2 Bi and 2 Mg, and corners with 1 Bi and 2 Mg (Mg–Te–Mg 109°). That count leaves out Cs.", "No moments survive from a start with parallel spins.", "The band gap is indirect, from a point near k = (0, 0.18, 0.5) to the zone-boundary point k = (0.5, 0, 0). The least direct gap lies at the zone-boundary point k = (0.5, 0, 0). Here k is in the reciprocal axes of the conventional cell."], "on_the_method": {"known_error": "On compounds with a large volume per atom in our tests, it missed measured formation enthalpies by 0.06 eV per atom and volumes by 1.7% on average. Its competing phases and elements may have used any of our builds. Put on one zero, their energies agreed within 0.13 meV per atom in nine of ten, but about one magnetic run in fifty ended in another state."}}, "run_times": {"relaxation_and_ground_state": ["The learned potential PET-MAD, first guess at the structure, which DFT may not use (12 atoms): 11 s on 4 vCPUs (AMD EPYC).", "r²SCAN+rVV10 single point, 2 runs (12 atoms): 17 s (16 k-points) and 36 s (24 k-points, spin-polarised) on 4 vCPUs (Intel Xeon).", "r²SCAN+rVV10 relaxation, 2 runs (12 atoms): 7 s (80 k-points, 2 steps) and 11 s (24 k-points, 9 steps) on 16 vCPUs (AMD EPYC).", "r²SCAN+rVV10 single point with band energies, 2 runs (12 atoms, 24 k-points): 18 s (bands at 58 k-points) and 21 s (bands at 39 k-points) on 16 vCPUs (Intel Xeon).", "r²SCAN+rVV10 single point with band energies (12 atoms, 24 k-points, bands at 15 k-points): 37 s on 4 vCPUs (Intel Xeon).", "r²SCAN+rVV10+SOC single point with band energies, 2 runs (12 atoms, 16 k-points): 23 s (bands at 12 k-points) and 33 s (with a search for the band edges over many further k-points) on 16 vCPUs (Intel Xeon).", "Together these used 37 vCPU-minutes."]}}